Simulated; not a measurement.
{"formula": "Na2VO(P2O7)", "space_group": "P2_1/c", "property": "orbital make-up of the electronic states", "method": {"name": "r²SCAN+U (U = 1 eV on V), with Löwdin's projections of the states", "program": "our DFT code", "known_error": "In our tests on eleven compounds of Cr to Ni, VASP's U, which acts on other orbitals than our DFT code's, gave the d states 1 to 9 points more of the valence edge, in one made the lowest empty state another band's, and moved the d states' centre up by up to 0.4 eV and the anion's p down by up to 0.6 in the five where those were compared, while another choice of orbitals often changes a share by 10 to 60% of itself."}, "notes": ["Our DFT code projects the states on free atoms' orbitals, made orthogonal by Löwdin's method, and our own script averages over energy, so counts and shares are approximate.", "A shell's centre is the mean energy of the middle 80% of its filled states, over all its element's atoms, and its marks are the means around their 10% and 90% points. Its count includes its share of the bonds, so a formally empty shell has one too.", "What a shell has below the lowest energy that is counted, as in the 2s bands of N, O and F, is left out, so its count can be short.", "Energies are from the valence-band top, and states are counted down to −12 eV. A shell may have gaps between its marks, so its centre is a mean and needn't be a level. Weight in a distant band can pull a mark far out, and the centre too.", "The U lowers the filled states of the shell that it acts on and raises the empty ones, so these figures depend on its size.", "The shares of the highest filled and the lowest empty state are means over any states that are degenerate with them. Those within 0.3 eV can differ, since a flatter band nearby can outweigh that state.", "The rest of the states lies in shells that aren't named, such as most elements' outer s, or in no orbital, as between the atoms. Most metals' empty p shells aren't projected on, so their neighbours' counts and shares take in part of that weight.", "The remaining notes are on the crystal's structure and ground state.", "r²SCAN+U can choose the wrong magnetic order, or give one to a crystal that really has none.", "A U can give moments to a compound with one d electron that really has none, as it does the metal SrVO₃, and VO₂, whose ions really pair."], "caution": "The crystal's structure or ground state is in some doubt; see the notes after the results.", "structure": {"cell": {"a": 7.694, "b": 13.344, "c": 6.284, "beta": 99.56}, "sites": [["Na", "4e", 0.03, 0.1306, 0.4401], ["Na", "4e", 0.4342, 0.2123, 0.34], ["V", "4e", 0.2719, 0.5753, 0.7336], ["P", "4e", 0.1404, 0.1344, 0.9609], ["P", "4e", 0.328, 0.5187, 0.252], ["O", "4e", 0.0332, 0.6393, 0.6977], ["O", "4e", 0.1351, 0.0626, 0.1463], ["O", "4e", 0.2132, 0.2359, 0.0298], ["O", "4e", 0.2159, 0.5339, 0.0294], ["O", "4e", 0.27, 0.5907, 0.4145], ["O", "4e", 0.2854, 0.0924, 0.8205], ["O", "4e", 0.3912, 0.6717, 0.8184], ["O", "4e", 0.4766, 0.0246, 0.2555]], "relaxed_in": "r²SCAN+U (U = 1 eV on V)", "starting_structure": "a calculated one from the Materials Project"}, "values": {"filled_shells": {"V 3d": {"electrons_per_atom": 3.0, "centre_eV": -3.16, "lower_mark_eV": -6.5, "upper_mark_eV": -0.2}, "P 3p": {"electrons_per_atom": 1.1, "centre_eV": -6.43, "lower_mark_eV": -9.9, "upper_mark_eV": -3.5}, "O 2p": {"electrons_per_atom": 5.0, "centre_eV": -3.94, "lower_mark_eV": -7.4, "upper_mark_eV": -1.9}}, "shares_within_0.3_eV_of_the_valence_band_top_percent": {"V 3d": 73, "O 2p": 24, "P 3p": 1, "the rest": 2}, "shares_within_0.3_eV_of_the_conduction_band_bottom_percent": {"V 3d": 70, "O 2p": 26, "P 3p": 1, "the rest": 4}, "shares_of_the_highest_filled_state_percent": {"V 3d": 67, "O 2p": 31, "the rest": 2}, "shares_of_the_lowest_empty_state_percent": {"V 3d": 71, "O 2p": 23, "P 3p": 1, "the rest": 5}, "other_spins_edge_below_the_valence_band_top_eV": 0.13, "other_spins_edge_above_the_conduction_band_bottom_eV": 0.02, "top_and_bottom_have_opposite_spins": false}, "ground_state": {"method": "r²SCAN+U", "program": "our DFT code", "energy_above_hull_meV_per_atom": 9, "magnetic_order": "ferrimagnetic", "kind_of_order_is_decided_in_this_method": false}, "notes_on_the_results": {"notes": ["The remaining notes are on the crystal's structure and ground state.", "Learned potentials relaxed some other structures of this formula and put them higher, and DFT didn't calculate them, so one may still be lower.", "The magnetic order is undecided, since the lowest states are too close to rank with confidence.", "The gap depends on the order: in r²SCAN+U and on the same k-points, another state, with opposed spins and no net moment, has a gap that is 0.17 eV wider.", "The electrons with a U may settle in several states, and this is the lowest that a search found in this cell."]}, "run_times": {"this_property": ["Our DFT code, r²SCAN+U single point with density of states (52 atoms, 48 k-points, 360-point k-mesh for the density of states, spin-polarised): 18 min on 16 vCPUs (AMD EPYC)."]}}